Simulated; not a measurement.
{"formula": "ZrHfSi", "space_group": "I4/mcm", "property": "random alloy", "of": {"alloy": "(Zr1-xHfx)2Si", "x": 0.5}, "method": {"name": "r²SCAN on a special quasirandom cell of 60 atoms, at 0 K and without the entropy of mixing", "program": "The DFT code, and icet 4.0 for the arrangement", "known_error": "We have no test on such alloys, and in our tests on eight alloys of two metals, the mixing energy missed the measured or fitted one by 17 meV per atom on average, and by 48 in Cu–Au."}, "notes": ["Neither end member was found to have moments, and the cell was calculated without spin.", "The formation energy is relative to ω-Zr (lower in r²SCAN than its usual form), hcp Hf and diamond Si."], "structure": {"cell": {"a": 6.594, "c": 5.232}, "sites": [[{"Zr": 0.5, "Hf": 0.5}, "8h", 0.1571, 0.6571, 0], ["Si", "4a", 0, 0, 0.25]], "relaxed_in": "r²SCAN", "starting_structure": "one between the relaxed Zr2Si and Hf2Si, both begun in the structure of Zr2Si, which is a measured one from the Crystallography Open Database"}, "values": {"mixing_energy_meV_per_atom": 3.2, "interaction_parameter_eV_per_shared_site": 0.019, "formation_energy_eV_per_atom": -0.805, "density_g_per_cm3": 8.69, "volume_Å3_per_atom": 18.96, "volume_above_vegards_law_percent": 0.0}, "ground_state": {"method": "r²SCAN", "program": "dft", "energy_above_hull_meV_per_atom": 3}, "notes_on_the_results": {"notes": ["The mixing energy takes the end members on the cell's own k-points, and would be 2.9 meV per atom with them on their usual meshes. In our tests on small cells of metals, the k-points left errors of up to 4 meV per atom in the mixing energy.", "The structure is the supercell's average, in Zr2Si's symmetry, and the atoms lie up to 0.03 Å from its sites. A learned potential took the relaxation's first steps, and DFT finished it.", "Another structure of this formula, one from Alexandria in space group Fmmm, is level with the crystal, and has nearly the same volume."]}, "run_times": {"this_property": ["r²SCAN single point, 6 runs (6 atoms): from 5 s (96 k-points, spin-polarised) to 32 s (1,000 k-points) on 4 vCPUs, summing to 1.8 min.", "r²SCAN relaxation (6 atoms, 7×7×7 k-mesh, 5 steps): 6 s on 4 vCPUs (AMD EPYC).", "r²SCAN relaxation (6 atoms, 768 k-points, 4 steps): 5 s on 16 vCPUs (AMD EPYC).", "r²SCAN single point with band energies (6 atoms, 360 k-points, bands at 216 k-points): 8 s on 4 vCPUs (Intel Xeon).", "The learned potential PET-MAD, first guess at the structure, which DFT may not use (6 atoms): 15 s on 4 vCPUs (AMD EPYC).", "r²SCAN single point, 6 runs (6 atoms): from 5 s (7×7×7 k-mesh, light settings) to 50 s (1,000 k-points) on 4 vCPUs (AMD EPYC), summing to 93 s.", "r²SCAN single point (60 atoms, 100 k-points): 4.3 min on 16 vCPUs (AMD EPYC).", "r²SCAN relaxation (6 atoms, 7×7×7 k-mesh, 5 steps): 12 s on 4 vCPUs (AMD EPYC).", "r²SCAN relaxation (60 atoms, 48 k-points, 5 steps): 3.9 min on 16 vCPUs (AMD EPYC).", "r²SCAN single point with band energies (6 atoms, 8×8×8 k-mesh, bands at 216 k-points): 18 s on 4 vCPUs (AMD EPYC).", "The learned potential PET-MAD, relaxations of the shaken end members, with the choice of their supercell, 2 runs: 32 s (60 atoms) and 41 s (96 atoms) on 4 vCPUs (AMD EPYC).", "HSE06 single point with band energies, 2 runs (6 atoms, bands at 6 k-points): 12 s (5×5×5 k-mesh) and 29 s (6×6×6 k-mesh) on 16 vCPUs (AMD EPYC).", "icet and the learned potential PET-MAD, search for a special quasirandom structure, and its relaxation to start DFT from (60 atoms): 33 s on 4 vCPUs (AMD EPYC).", "Together these used 2.8 vCPU-hours.", "Its runs, timed or not, include those on its pure end members."]}}